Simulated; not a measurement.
{"formula": "C6H2Cl3OTl", "space_group": "C2/c", "property": "spin–orbit splittings at the band edges", "method": {"name": "r²SCAN with spin–orbit coupling", "program": "dft", "known_error": "In our tests on 11 semiconductors with no atom heavier than tellurium, r²SCAN's split-off energies were typically 5% under the measured ones (in Carrier and Wei, arXiv:cond-mat/0403409), while its gaps are usually too narrow, and its spin splittings have had only one test against measurement (Sakano et al., arXiv:1205.3005)."}, "notes": ["The bands, and so the gap, were made self-consistent with spin–orbit coupling, with no atom moved.", "The crystal has an inversion, which with time reversal keeps every level twofold, so no band's spins are split.", "Coordinates of k are in the reciprocal axes of the conventional cell.", "The remaining notes are on the crystal's structure and ground state.", "The gap in r²SCAN+rVV10 is typically 20 to 30% too narrow, by our tests.", "With spin–orbit coupling a gap in r²SCAN+rVV10 is usually too narrow, so it needn't be nearer the real one than the gap without."], "caution": "The crystal's structure or ground state is in some doubt; see the notes after the results.", "values": {"r²SCAN_gap_without_the_coupling_eV": 2.78, "r²SCAN_gap_with_the_coupling_eV": 2.57, "valence_top_at": "near k = (0.94, 0.02, 0.06)", "conduction_bottom_at": "near k = (0.17, 0.5, 0)", "valence_spin_splitting_meV": 0, "valence_spin_splitting_coefficient_α_eV_Å": 0, "conduction_spin_splitting_meV": 0, "conduction_spin_splitting_coefficient_α_eV_Å": 0}, "structure": {"cell": {"a": 30.305, "b": 3.744, "c": 16.165, "beta": 121.79}, "sites": [["Tl", "8f", 0.0125, 0.2153, 0.1179], ["H", "8f", 0.1813, 0.3547, 0.9444], ["H", "8f", 0.2141, 0.2658, 0.7222], ["C", "8f", 0.0995, 0.3952, 0.0327], ["C", "8f", 0.1188, 0.3385, 0.9706], ["C", "8f", 0.1371, 0.4572, 0.6238], ["C", "8f", 0.1692, 0.409, 0.9952], ["C", "8f", 0.1878, 0.3807, 0.6514], ["C", "8f", 0.2035, 0.4502, 0.5866], ["O", "8f", 0.0516, 0.326, 0.0074], ["Cl", "8f", 0.0756, 0.1749, 0.8539], ["Cl", "8f", 0.1187, 0.3571, 0.7064], ["Cl", "8f", 0.2331, 0.1468, 0.3789]], "relaxed_in": "r²SCAN+rVV10", "starting_structure": "a measured one from the Crystallography Open Database"}, "ground_state": {"method": "r²SCAN+rVV10", "program": "dft", "energy_above_hull_meV_per_atom": 316, "magnetic_order": "none"}, "notes_on_the_results": {"notes": ["Without the coupling, neither edge is a threefold level that lies clear of the other bands, so no split-off energy is given.", "The remaining notes are on the crystal's structure and ground state.", "The ground state's band edges weren't searched for again with spin–orbit coupling, so its gap with that may be too wide."]}, "run_times": {"this_property": ["r²SCAN single point, 2 runs (52 atoms): 10 s (20 k-points) and 38 s (80 k-points) on 16 vCPUs.", "r²SCAN single point with band energies, 2 runs (52 atoms, 20 k-points): 18 s (bands at 22 k-points) and 23 s (bands at 40 k-points) on 16 vCPUs (AMD EPYC).", "r²SCAN+SOC single point with band energies (52 atoms, 20 k-points, with a search for the band edges over many further k-points): 33 s on 16 vCPUs (AMD EPYC).", "Together these used 33 vCPU-minutes."]}}